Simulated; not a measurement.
{"formula": "Al5Si", "space_group": "Cm", "property": "optical response and colour of a metal", "method": {"name": "r²SCAN", "program": "dft", "known_error": "In our tests on 21 metals, its reflectance near 633 nm missed the measured one by 4 percentage points in the median, but by 19 to 28 in copper, TiN and AuAl₂, and in an earlier test by 38 in VN."}, "notes": ["The spectrum is that of independent particles, without local fields or spin–orbit coupling. The free electrons' damping isn't calculated, but taken as 0.1 eV. The transitions between bands are smeared by 0.1 eV, and their lifetimes, which would smooth peaks and dips, are left out.", "A reflectance is a flat surface's at normal incidence, and the colour is that of its mirror reflection in daylight. They and ε are means over polarisations. The film is free-standing and has that mean ε, and the sunlight is AM1.5G. The sphere is far smaller than the wavelength, and a value for a range is a mean over photon energy.", "The lowest plasmon is taken as the first energy at which ε₁ rises through zero with an ε₂ under 2, or under 5 if that zero is sharp. The strongest peak of energy loss can lie far higher. Over 8 eV ε₁ often grazes zero, so the plasmon can be many eV wide, and another zero could have counted. Its energy hasn't been tested against measurement."], "values": {"unscreened_plasma_energy_of_free_electrons_eV": 11.01, "least_unscreened_plasma_energy_over_polarisations_eV": 10.51, "polarisation_of_plasmon_and_onset": "none, as they are those of the mean ε", "lowest_plasmon_eV": 16.65, "interband_onset_eV": null, "reflectance_percent": {"450 nm": 93, "550 nm": 93, "633 nm": 93, "650 nm": 93}, "permittivity_at_633_nm": {"ε1": -65, "ε2": 21}, "interband_ε2": {"0.5 eV": 267, "0.75 eV": 162, "1 eV": 97, "1.25 eV": 75, "1.5 eV": 43, "2 eV": 18, "3 eV": 5.3, "5 eV": 1.3}, "plasmonic_quality_−ε1/ε2_at_633_nm": 3.1, "colour_CIELAB": {"L*": 97, "a*": 0, "b*": 0, "C*": 0}, "sunlight_absorbed_by_an_opaque_piece_percent": 7, "daylight_through_a_10_nm_film_percent": 7, "width_of_hyperbolic_range_eV": 0.0, "absorption_of_a_small_sphere_in_water_um2_per_um3": {"400 to 700 nm": 1.8, "700 to 1350 nm": 0.52}, "mean_interband_ε2_from_800_to_2500_nm": 116}, "structure": {"cell": {"a": 10.447, "b": 2.82, "c": 6.617, "beta": 106.02}, "sites": [["Al", "2a", 0, 0, 0], ["Al", "2a", 0.0498, 0, 0.6126], ["Al", "2a", 0.327, 0, 0.6736], ["Al", "2a", 0.3828, 0, 0.2686], ["Al", "2a", 0.664, 0, 0.3332], ["Si", "2a", 0.7171, 0, 0.9432]], "relaxed_in": "r²SCAN", "starting_structure": "a calculated one from the Alexandria database"}, "ground_state": {"method": "r²SCAN", "program": "dft", "energy_above_hull_meV_per_atom": 132, "magnetic_order": "none"}, "notes_on_the_results": {"notes": ["The free electrons' plasma energy is 11.01 eV (11.5 at 36° from a, 11.0 along b and 10.5 at 52° from c). With the transitions between bands, the lowest plasmon lies at 16.65 eV, where the mean ε₁ rises through zero and ε₂, with the free electrons' part, is 0.04.", "The mean ε₂ of the transitions between bands is already over 1 at 0.3 eV, the lowest energy that is looked at, so no onset is given. A clear window, in which it stays under 1 just above the plasmon, is looked for only where the plasmon lies under 5 eV.", "The absorption of a small sphere of it in water has no strong, clear peak between 0.5 and 5 eV, but rises to 18 μm² per μm³ by 5 eV. The sphere's plasmon needs ε₁ near −3.5 and a small ε₂."]}, "run_times": {"this_property": ["r²SCAN single point with independent-particle optics (6 atoms, 768 k-points, 42 bands, k·p interpolation between the k-points): 98 s on 4 vCPUs (AMD EPYC)."]}}